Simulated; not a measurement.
{"property": "adsorption energy", "adsorbate": "HF", "adsorbate_name": "hydrogen fluoride", "adsorbate_formula": "HF", "surface": "bare Pt(111)", "series": ["Adsorption of the hydrides of C, N, O and F on bare Pt(111), changing the element", "Adsorption of the hydrogen halides on bare Pt(111), changing the halogen", "Adsorption of fluorinating gases on bare Pt(111), changing the gas", "Adsorption of HF on the close-packed faces of bare metals, changing the metal"], "definition": "The energy of the slab with one adsorbate, less those of the relaxed clean slab and the free adsorbate, so that a negative one means binding. It has no zero-point, thermal or spin–orbit term.", "method": "Plane-wave PAW DFT, with a dipole correction and Gaussian smearing of 0.2 eV, extrapolated to none. r²SCAN+rVV10 relaxed the slabs at a cutoff of 570 eV with a Γ-centred 3×3 mesh. rev-vdW-DF2 and vdW-DF2 each relaxed the lowest structure and its references again, with no search of its own (so a looser form may be lower in it) and with the slab scaled to its own lattice, at 510 eV (570 for vdW-DF2). The free adsorbate is in a box, at Γ with 0.01 eV of smearing. The DFT code's cutoffs are the middle of a smooth edge, and its single points have its search for lower electronic states. The slab's runs have no spin.", "slab": "The slab was cut from the bulk crystal, with 4 atomic layers. The lowest 2 are held at the bulk's places. Its cell has 64 Pt, and one adsorbate on one side, which is 0.94 per nm².", "search": "The learned potential PET-MAD with D3 and another learned potential proposed poses from 208 starts and 24 further moves. DFT took a few steps in 10 trials, and went on to relax 4. The search was for the whole molecule, and didn't look for its reactions, whose products may lie much lower. Starts were put in contact, so a barrier may lie between the gas and a structure here.", "known_errors": "Against 16 measured energies of NH₃ and small organic molecules on Cu, Ag, Au and Pt, r²SCAN+rVV10 failed our check. It missed them by 0.22 eV on average (31% of their mean), always binding too strongly, and changes between like cases by 0.22 eV (42%). The other methods' errors in the energies were 11% in rev-vdW-DF2, 34% in vdW-DF2 and 55% in RPBE (4 cases). None of those adsorbates had F. Against the RPA on its own structures, on Cu, Ru, Mo and TiN, r²SCAN+rVV10 bound molecules more strongly by 0.42 eV on average (44%, in 38 cases), and atoms and radicals by 0.45 eV (12%, in 17). rev-vdW-DF2 did so by 21% and 13%. In 70 random cases, two searches that were at least as thorough as this one differed by over 0.05 eV in five (by up to 1.2 eV, or about 50%), and in a sixth only one of them found a minimum with the molecule whole. So a lower structure is missed in a few per cent or more. In 25 cases, 1.3 to 2 times the area moved the energy by 0.02 eV on average (1%), and 0.19 at most. On ten metallic faces two more held layers moved CO's and O's energies by 0.06 eV on average (2%), and by 0.13 at most.", "notes": ["The energies here count from the unsheared slab, with the crystal's own stacking."], "adsorption_energy_eV": {"r²SCAN+rVV10": -0.24, "rev-vdW-DF2": -0.17, "vdW-DF2": -0.16}, "agreement": "The 3 functionals agree on the sign. They span 0.08 eV, or 33% of r²SCAN+rVV10's value.", "in_r²SCAN+rVV10": {"geometry": {"about": "A bond here is a distance within 0.4 Å of the sum of two covalent radii, or 0.3 Å with H.", "binding": "No atom of it is within bonding distance of the surface, and it has no ordinary hydrogen bond.", "pair_that_comes_nearest_to_a_bond_ang": {"adsorbate H to surface Pt": 2.6}, "height_of_its_lowest_F_over_the_outermost_Pt_ang": 2.86, "its_most_changed_bonds_free_and_adsorbed_ang": {"F–H": [[0.921, 0.935]]}, "largest_move_in_the_slab_but_for_H_ang": {"Pt": 0.01}, "shortest_distance_to_its_periodic_images_ang": 10.47}, "parts_of_the_energy_eV": {"straining_the_slab": 0.0, "straining_the_adsorbate": 0.01, "joining_the_two_in_those_shapes": -0.25}, "rVV10's_term_within_the_whole_eV": -0.09, "bader_charges_e": {"net_on_the_adsorbate's_atoms": -0.05}, "dipole_of_the_free_adsorbate_debye": 1.79, "work_function_clean_and_covered_eV": [5.82, 6.19], "d_band_centre_of_the_clean_site_from_the_fermi_level_eV": {"Pt": -2.36}, "vibrations": {"about": "Harmonic and unscaled. The slab is fixed. Modes against the surface are rough, and those under 100 cm⁻¹ aren't listed.", "free_per_cm": [4092], "adsorbed_per_cm": [3765, 300, 126], "change_of_zero_point_energy_on_adsorption_eV": 0.01}, "structure": {"about": "In Å, from the slab's nearest atom, with z along the outward normal.", "cell_ang": [[11.102, 0.0, 0.0], [-5.551, 9.615, 0.0], [0.0, 0.0, 24.0]], "adsorbate": ["F 1.97 -0.31 2.85", "H 1.32 -0.45 2.20"], "nearest_atoms_of_the_slab": ["Pt 0.00 0.00 0.00", "Pt 2.79 0.01 -0.01", "Pt 1.39 -2.40 -0.01", "Pt 1.39 2.41 -0.01", "Pt -1.39 -2.40 -0.01", "Pt 4.17 -2.40 -0.01", "Pt -1.38 2.40 -0.01", "Pt 4.17 2.41 -0.01", "Pt 5.56 0.00 -0.01", "Pt 1.39 0.80 -2.29"]}}, "as_the_other_functionals_relaxed_it": {"rev-vdW-DF2": {"lattice_longer_by_percent": 0.7, "distance_from_its_H_to_Pt_ang": 2.72}, "vdW-DF2": {"lattice_longer_by_percent": 4.9, "distance_from_its_H_to_Pt_ang": 2.57}}, "orbital_levels_from_the_vacuum_eV": {"about": "An empty level within 1.2 eV of the vacuum is left out.", "r²SCAN+rVV10": {"free_adsorbate": {"highest_filled": -10.07}}}, "runs_below": "They are those on the slab with its adsorbate, and any that ran out of memory. The references' had like inputs, and are left out with their warnings. The first steps were stopped after six on purpose, which the DFT code can call a failure.", "run_times": ["relaxations with a learned potential, and not DFT (66 atoms): 9 s on one shared H100.", "search for poses with the learned potential PET-MAD-S 1.6.0 and D3 (66 atoms): 486 s on 16 vCPUs (AMD EPYC).", "r²SCAN+rVV10 first steps from several poses in the DFT code, 3 runs (66 atoms): 895 to 1,701 s each on 8 vCPUs (AMD EPYC).", "r²SCAN+rVV10 relaxation, 4 runs (66 atoms): 111 to 212 s each on 8 vCPUs (AMD EPYC).", "r²SCAN+rVV10 forces at displaced structures, for vibrations, in the DFT code (66 atoms): 1,321 s on 8 vCPUs (AMD EPYC).", "r²SCAN+rVV10 single point, 4 runs (66 atoms): 457 to 734 s each on 8 vCPUs (AMD EPYC).", "rev-vdW-DF2 relaxation (66 atoms): 795 s on 8 vCPUs (AMD EPYC).", "rev-vdW-DF2 single point (66 atoms): 130 s on 8 vCPUs (AMD EPYC).", "vdW-DF2 relaxation (66 atoms): 653 s on 8 vCPUs (AMD EPYC).", "vdW-DF2 single point (66 atoms): 139 s on 8 vCPUs (AMD EPYC)."]}